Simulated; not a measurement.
{"formula": "Mg3HgS4", "space_group": "Pmn2_1", "property": "relaxed structure and formation energy", "method": {"name": "r²SCAN", "program": "dft", "known_error": "On compounds other than oxides and halides in our tests, it missed measured formation enthalpies by 0.06 eV per atom and volumes by 1.6% on average. Its competing phases and elements may have used any of our builds. Put on one zero, their energies agreed within 0.13 meV per atom in nine of ten, but about one magnetic run in fifty ended in another state."}, "notes": ["A learned potential took the relaxation's first steps, and DFT finished it. No distortion of lower symmetry was looked for, except any that an order of spins or orbitals brings, so the crystal may be unstable against one.", "The values with spin–orbit coupling rest on a further run, with no atom moved. All the others leave it out.", "The hull is built from a list of measured and predicted phases of these elements, in the same method. Most of those were relaxed by a learned potential and then loosely by DFT, which in a few left the potential's cell as it was.", "A label such as Mg1 counts that element's sites, in the structure's order.", "The formation energy is relative to hcp Mg, solid Hg and orthorhombic S₈.", "Our list of phases has no other structure of this formula, so none was compared.", "The gap in r²SCAN is typically 20 to 30% too narrow, by our tests."], "structure": {"cell": {"a": 8.114, "b": 7.025, "c": 6.585}, "sites": [["Mg", "2a", 0, 0.1684, 0], ["Mg", "4b", 0.2501, 0.6662, 0.0005], ["Hg", "2a", 0, 0.8333, 0.4975], ["S", "2a", 0, 0.1791, 0.6277], ["S", "2a", 0, 0.8351, 0.1064], ["S", "4b", 0.2413, 0.3389, 0.1282]], "relaxed_in": "r²SCAN", "before_relaxation": {"source": "a calculated one from the Alexandria database", "space_group": "Pmn2_1", "cell": {"a": 8.162, "b": 7.08, "c": 6.635}, "sites": [["Mg", "2a", 0, 0.1696, 0], ["Mg", "4b", 0.2497, 0.6668, 0.0008], ["Hg", "2a", 0, 0.8337, 0.4986], ["S", "2a", 0, 0.1801, 0.6284], ["S", "2a", 0, 0.8365, 0.1064], ["S", "4b", 0.2407, 0.3401, 0.129]]}}, "values": {"formation_energy_eV_per_atom": -1.288, "energy_above_hull_meV_per_atom": 29, "cohesive_energy_eV_per_atom": 3.47, "band_gap_eV": 2.67, "gap_is_direct": true, "least_direct_gap_eV": 2.67, "density_g_per_cm3": 3.55, "volume_Å3_per_atom": 23.46, "magnetic_order": "none", "formation_energy_with_spin_orbit_eV_per_atom": -1.292, "band_gap_with_spin_orbit_eV": 2.66, "least_direct_gap_with_spin_orbit_eV": 2.66, "dimensions_of_bonding": 3, "is_polar": true, "nearest_neighbours_Å": {"Mg–S": 2.44, "Hg–S": 2.57}, "neighbours": {"Mg1": "4 S (1 at 2.44 and 3 at 2.45 Å) [MgS₄ tetrahedron]", "Mg2": "4 S at 2.45 Å [MgS₄ tetrahedron]", "Hg": "4 S (2 at 2.57 and 2 at 2.58 Å) [HgS₄ tetrahedron]", "S1": "3 Mg at 2.45 Å and 1 Hg at 2.58 Å", "S2": "3 Mg (1 at 2.44 and 2 at 2.45 Å) and 1 Hg at 2.58 Å", "S3": "3 Mg at 2.45 Å and 1 Hg at 2.57 Å"}, "lowest_mixture_of_other_formulas": [{"formula": "MgS", "space_group": "Fm-3m", "share_of_atoms": 0.75, "formation_energy_eV_per_atom": -1.677, "structure_is_from": "the Materials Project"}, {"formula": "HgS", "space_group": "P3_221", "share_of_atoms": 0.25, "formation_energy_eV_per_atom": -0.24, "structure_is_from": "the Materials Project"}], "energy_above_that_mixture_meV_per_atom": 29}, "notes_on_the_results": {"notes": ["Through its 4 S, each Mg shares corners with 8 Mg (Mg–S–Mg 111 to 112°) and 4 Hg. Through its 4 S, Hg shares corners with 12 Mg.", "The relaxed crystal is itself among the listed phases, one from Alexandria.", "No moments survive from a start with parallel spins.", "The band gap is direct, at Γ."]}, "run_times": {"relaxation_and_ground_state": ["The learned potential PET-MAD, first guess at the structure, which DFT may not use (16 atoms): 11 s on 4 vCPUs (Intel Xeon).", "r²SCAN single point, 3 runs (16 atoms): from 11 s (3×3×3 k-mesh) to 27 s (120 k-points) on 4 vCPUs (AMD EPYC), summing to 61 s.", "r²SCAN relaxation (16 atoms, 36 k-points, 4 steps): 9 s on 16 vCPUs (Intel Xeon).", "r²SCAN single point with band energies (16 atoms, 36 k-points, bands at 66 k-points): 15 s on 16 vCPUs (AMD EPYC).", "r²SCAN single point with band energies (16 atoms, 36 k-points, bands at 4 k-points): 12 s on 4 vCPUs (AMD EPYC).", "r²SCAN+SOC single point with band energies (16 atoms, 3×3×3 k-mesh, bands at 11 k-points): 20 s on 16 vCPUs (AMD EPYC).", "Together these used 17 vCPU-minutes."]}}